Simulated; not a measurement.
{"material": "amorphous LaAlO₃", "defect": "Ge in place of Al", "method": "These results are calculated by density functional theory, in the hybrid HSE06 unless a key names another functional. The film is modelled by 6 periodic cells, with no surface, which were chosen from 8 for a low energy and a wide gap. First the learned potential PET-MAD-S 1.6 quenched them from the melt at about 60 K/ps, with springs to keep hot anions from pairing. r²SCAN then aged each by keeping whichever of over 100 local disturbances lowered it, and r²SCAN+rVV10 relaxed it to zero stress. Plain r²SCAN then relaxed its atoms once more. Each site is a random Al atom of a cell. The film only relaxes about the defect, and isn't melted or annealed with it, so an impurity that was there during growth may be bonded otherwise. Our plane-wave PAW DFT code relaxed each charge at fixed volume and spin, first in r²SCAN (500 eV) from distorted starts and from the neighbouring charges' structures, and then in HSE06 (450 eV) from the best of those, at the k-point (¼, ¼, ¼), with Γ too for the band edges. Spin–orbit coupling and zero-point motion are left out. Charged cells have Kumagai and Oba's correction, and vertical levels that of Gake et al., both in our own code, with the film's dielectric constants from perturbation theory in r²SCAN, at Γ in one to three of its cells.", "known_error": "In our tests, mostly on vacancies, H and main-group guests in oxides and nitrides, a site's thermodynamic level in HSE06 moved by 0.05 eV in VASP at the same structures (root mean square), by 0.2 in a cell four times as large, and by 0.2 with 60% more starts, which moved a mean of six sites by 0.1. Most hardly moved, and a few by 1 eV or more. Those starts moved HSE06's vertical levels by 0.4 eV, and formation energies in both HSE06 and r²SCAN by 0.2, apart from two sites in Si₃N₄. Where we compared them, HSE06's gaps of such cells lay from about 1.5 eV under measured ones (SiO₂ and AlN) to about 1 over (Nb₂O₅), so whether a level near an edge is in a real film's gap isn't settled.", "check_against_measurements": "In HSE06, eleven vertical levels in amorphous oxides were 0.9 eV from measured absorption, photoemission and detrapping energies (root mean square), which misses our bar of 0.6, though an absorption also has the attraction that these leave out. The error in a change was 1.2 eV, against 2.1 for predicting none. HSE06's thermodynamic levels in two silicate glasses failed against redox potentials in melts: under 80% of pairs were in order, and changes were worse than predicting none. A melt compensates each charge and these cells don't, and the errors follow the defect's charge, by about 1 eV for each unit.", "definitions": "A level is the Fermi level at which two relaxed charges are equal in energy, whatever barrier lies between them. A vertical level keeps the atoms of its first charge, and has no attraction between electron and hole. Each method's edges are its own highest filled and lowest empty levels of the same cell with nothing added. They can be tail states, and they and the film's own traps can lie on the miscoordinated atoms that a fast quench leaves. U is the level at which a charge gains an electron less that at which it loses one. It is given only at sites where every carrier is on or beside the defect, and the spin on the Ge changes in both steps with no bond between anions made or broken, so its mean needn't be the difference of the mean levels. A carrier counts as spread if under about half of it lies in a sphere of 15 atoms' volume. So small a cell can't hold a shallow, hydrogen-like state. A state with no unpaired electron is spin-restricted. Each method has its own state of each charge, which is the lowest that it found, except that one with a spread carrier has to be 0.7 eV lower to count, and one with a carrier trapped elsewhere 0.5 eV. Charges that weren't tried can be lower, as the film itself can trap further carriers. A bond is any contact within 0.45 Å of the covalent radii's sum that no third atom bridges at over 80°. Formation energies have the Fermi level at the method's own valence edge, and exchange atoms with Ge and fcc Al. They leave out what the glass itself gained, where undoing the defect shows a gain. If the Ge held all the change, its formal valence would be the charge plus 3. An atom's spin or share is that in its Voronoi cell.", "charges_tried": ["+1", "0", "−1"], "site": "4 of 6", "place_angstrom": [7.47, 3.2, 0.11], "bonds_of_the_Al_that_was_there_in_r2scan": "O at 1.72, O at 1.74, O at 1.75, O at 1.76 Å", "the_host_cells_atoms_by_number_of_bonds_in_r2scan": {"Al": {"4": 18, "5": 3}, "La": {"5": 1, "6": 6, "7": 10, "8": 4}, "O": {"3": 24, "4": 37, "5": 2}}, "structure_before_relaxing_made_from_the_r2scan_host": {"lattice_angstrom": [[11.902, 0.351, 0.035], [0.346, 11.219, -0.423], [0.026, -0.409, 11.36]], "positions_angstrom": {"Al1": [9.3, 8.89, 8.03], "Al2": [11.75, 7.16, 7.25], "Al3": [11.86, 4.49, 6.2], "Al4": [4.35, 1.67, 6.8], "Al5": [8.43, 8.56, 0.82], "Al6": [2.98, 4.96, 9.39], "Al7": [7.0, 9.37, 9.69], "Al8": [3.85, 4.18, 2.3], "Al9": [6.9, 2.57, 5.66], "Al10": [3.5, 7.81, 3.26], "Al11": [11.81, 8.93, 9.89], "Al12": [4.44, 10.61, 8.64], "Al13": [4.52, 2.49, 10.44], "Al14": [6.92, 3.77, 2.6], "Al15": [9.24, 3.97, 4.76], "Al16": [11.14, 1.96, 3.05], "Al17": [2.06, 10.48, 10.51], "Al18": [3.44, 1.39, 0.8], "Al19": [4.9, 1.44, 3.65], "Al20": [9.99, 2.93, 9.36], "La21": [5.13, 9.78, 1.43], "La22": [1.77, 1.89, 4.65], "La23": [2.36, 7.33, 0.39], "La24": [8.06, 5.72, 7.54], "La25": [3.8, 4.68, 5.91], "La26": [9.76, 8.42, 4.97], "La27": [6.03, 10.13, 5.41], "La28": [9.62, 0.05, 11.1], "La29": [11.67, 9.86, 2.2], "La30": [1.97, 9.15, 6.77], "La31": [8.18, 0.57, 3.15], "La32": [9.5, 5.98, 2.02], "La33": [11.05, 5.88, 10.09], "La34": [6.25, 5.96, 11.46], "La35": [5.01, 7.25, 8.21], "La36": [10.38, 0.74, 6.16], "La37": [7.34, 1.38, 8.5], "La38": [1.22, 1.65, 8.37], "La39": [0.93, 6.02, 3.69], "La40": [6.2, 6.78, 4.0], "La41": [1.05, 3.59, 0.58], "O42": [6.67, 6.02, 9.24], "O43": [5.27, 9.36, 9.53], "O44": [6.36, 11.12, 3.05], "O45": [8.87, 2.27, 10.58], "O46": [7.46, 8.31, 5.11], "O47": [4.96, 0.54, 7.99], "O48": [7.23, 2.28, 1.58], "O49": [0.37, 2.91, 2.79], "O50": [3.19, 5.73, 7.82], "O51": [6.2, 2.88, 10.28], "O52": [7.64, 4.69, 0.99], "O53": [12.26, 10.57, 10.26], "O54": [4.11, 6.01, 10.33], "O55": [9.74, 10.0, 6.77], "O56": [2.66, 10.66, 8.82], "O57": [8.08, 4.72, 3.63], "O58": [3.86, 3.14, 0.79], "O59": [9.28, 10.05, 1.13], "O60": [11.23, 5.34, 0.81], "O61": [9.39, 4.5, 8.97], "O62": [1.52, 5.15, 10.35], "O63": [2.8, 2.41, 6.84], "O64": [12.05, 8.43, -0.02], "O65": [2.43, 5.17, 1.93], "O66": [9.97, 7.36, 7.38], "O67": [11.64, 3.03, 9.91], "O68": [3.3, 3.22, 9.47], "O69": [9.7, 1.56, 8.29], "O70": [3.51, 6.43, 4.32], "O71": [8.2, 3.64, 6.13], "O72": [6.38, 2.58, 3.97], "O73": [10.9, 7.7, 3.02], "O74": [7.8, 10.93, 9.62], "O75": [3.91, 0.74, 2.31], "O76": [11.94, 5.48, 7.62], "O77": [9.17, 7.18, 0.04], "O78": [2.93, 9.75, 0.13], "O79": [1.45, 4.36, 5.23], "O80": [5.48, 4.82, 2.44], "O81": [4.25, 0.88, 5.23], "O82": [11.83, 2.78, 6.47], "O83": [4.68, 8.94, 3.89], "O84": [0.63, 7.84, 8.44], "O85": [10.08, 10.42, 3.91], "O86": [5.85, 6.05, 6.28], "O87": [10.1, 9.11, 9.56], "O88": [4.31, 0.71, 10.6], "O89": [1.86, 8.15, 2.77], "O90": [4.45, 7.54, 1.73], "O91": [7.6, 8.51, 8.27], "O92": [3.75, 3.02, 3.64], "O93": [6.97, 8.97, -0.08], "O94": [0.71, -0.14, 6.87], "O95": [4.27, 9.36, 7.08], "O96": [5.56, 2.94, 6.74], "O97": [7.63, 7.64, 2.16], "O98": [1.78, 1.26, 0.33], "O99": [10.35, 1.06, 1.81], "O100": [12.06, 0.73, 3.94], "O101": [12.3, 7.82, 5.73], "O102": [7.41, 0.93, 6.06], "O103": [10.54, 5.09, 5.1], "O104": [9.74, 2.4, 4.11], "Ge105": [7.47, 3.2, 0.11]}}, "gap_in_hse06_ev": 5.37, "gap_in_r2scan_ev": 4.31, "levels": [{"charges": "+1/0", "above_valence_edge_in_hse06_ev": 4.5, "below_conduction_edge_in_hse06_ev": 0.87, "above_valence_edge_in_r2scan_ev": 3.52}, {"charges": "0/−1", "above_valence_edge_in_hse06_ev": 2.81, "below_conduction_edge_in_hse06_ev": 2.56, "above_valence_edge_in_r2scan_ev": 1.91}, {"charges": "+1/−1", "above_valence_edge_in_hse06_ev": 3.66, "below_conduction_edge_in_hse06_ev": 1.72, "above_valence_edge_in_r2scan_ev": 2.72}], "vertical_levels": [{"from_charge": "0", "to_charge": "+1", "above_valence_edge_in_hse06_ev": 1.75, "below_conduction_edge_in_hse06_ev": 3.62}, {"from_charge": "0", "to_charge": "−1", "above_valence_edge_in_hse06_ev": 5.0, "below_conduction_edge_in_hse06_ev": 0.37}, {"from_charge": "−1", "to_charge": "0", "above_valence_edge_in_hse06_ev": 0.9, "below_conduction_edge_in_hse06_ev": 4.47}], "u_by_charge_in_hse06_ev": {"0": -1.7}, "states_in_hse06": [{"charge": "+1", "unpaired_electrons": 0, "lowest_of_the_charges_tried_at_fermi_levels": "below 3.66 eV", "formation_energy_in_r2scan_ev": 2.0, "correction_included_in_hse06_ev": 0.17, "bonds_of_the_added_Ge": "O at 1.72, O at 1.74, O at 1.74, O at 1.76 Å", "unpaired_electrons_tried_in_either_method": [0], "starts": {"HSE06": 1, "r²SCAN": 9}, "largest_force_ev_per_angstrom": 0.032, "relaxed_positions_of_atoms_that_moved_over_0.15_angstrom": {"La28": [9.62, -0.09, 11.23], "La37": [7.55, 0.93, 8.28], "O51": [6.29, 2.79, 10.17], "O55": [9.34, 10.2, 6.95], "O69": [9.72, 1.68, 8.18], "O74": [7.86, 10.79, 9.71], "O91": [7.57, 8.36, 8.41], "O102": [7.4, 0.94, 5.89]}}, {"charge": "0", "unpaired_electrons": 1, "carriers": "on or beside the defect", "formation_energy_in_r2scan_ev": 5.52, "bonds_of_the_added_Ge": "O at 1.79, O at 1.82, O at 1.85, O at 1.97 Å", "atoms_with_most_spin": [{"atom": "Ge105", "spin": 0.37}, {"atom": "O45", "spin": 0.21, "from_the_added_atom_angstrom": 1.9, "bonds": "Al at 1.80, Ge at 1.85, La at 2.49 Å"}, {"atom": "O51", "spin": 0.17, "from_the_added_atom_angstrom": 2.0, "bonds": "Al at 1.74, Ge at 1.97, La at 2.69, La at 2.99 Å"}], "unpaired_electrons_tried_in_either_method": [1], "starts": {"HSE06": 2, "r²SCAN": 12}, "largest_force_ev_per_angstrom": 0.034, "relaxed_positions_of_atoms_that_moved_over_0.15_angstrom": {"Al20": [10.09, 2.96, 9.57], "O45": [9.56, 2.57, 11.24], "O51": [6.16, 3.15, 10.25], "O60": [11.4, 5.51, 0.91], "O67": [11.8, 3.18, 9.84], "O69": [9.58, 1.53, 8.67], "O75": [4.04, 0.76, 2.18], "O88": [4.37, 0.84, 10.5], "O94": [0.6, -0.15, 7.0], "O99": [10.38, 0.88, 1.89], "Ge105": [7.69, 3.1, 0.02]}}, {"charge": "−1", "unpaired_electrons": 0, "carriers": "on or beside the defect", "lowest_of_the_charges_tried_at_fermi_levels": "above 3.66 eV", "formation_energy_in_r2scan_ev": 7.43, "correction_included_in_hse06_ev": 0.02, "bonds_of_the_added_Ge": "O at 1.82, O at 1.83, O at 1.92, La at 3.03, La at 3.40 Å", "other_minima": [{"uncorrected_energy_over_this_in_hse06_ev": 0.11, "unpaired_electrons": 0}], "unpaired_electrons_tried_in_either_method": [0, 2], "starts": {"HSE06": 2, "r²SCAN": 21}, "largest_force_ev_per_angstrom": 0.015, "relaxed_positions_of_atoms_that_moved_over_0.15_angstrom": {"Al3": [11.77, 4.53, 6.33], "Al4": [4.35, 1.6, 6.61], "Al6": [2.83, 5.09, 9.32], "Al13": [4.48, 2.75, 10.23], "Al14": [7.07, 3.74, 2.5], "Al18": [3.59, 1.51, 0.56], "Al19": [4.97, 1.36, 3.51], "Al20": [10.38, 3.04, 8.61], "La23": [2.21, 7.19, 0.5], "La34": [6.15, 5.77, 11.35], "La36": [10.28, 0.72, 6.28], "La37": [7.15, 1.62, 8.75], "La38": [1.46, 1.62, 8.56], "La41": [0.77, 3.6, 0.7], "O42": [6.68, 6.2, 9.21], "O45": [10.21, 3.7, 12.01], "O47": [4.98, 0.49, 7.79], "O48": [7.93, 2.38, 1.65], "O50": [3.1, 5.88, 7.77], "O51": [6.05, 3.28, 9.88], "O55": [9.9, 9.98, 6.82], "O58": [3.97, 3.25, 0.63], "O60": [11.89, 5.98, 1.43], "O63": [2.77, 2.28, 6.75], "O67": [11.72, 3.06, 9.76], "O68": [3.16, 3.36, 9.3], "O69": [9.5, 1.53, 8.55], "O72": [6.46, 2.47, 3.82], "O73": [10.84, 7.77, 3.16], "O74": [7.77, 11.07, 9.78], "O75": [4.23, 0.77, 1.96], "O79": [1.34, 4.18, 5.32], "O81": [4.22, 0.79, 5.05], "O82": [11.33, 2.97, 7.04], "O87": [10.08, 9.25, 9.61], "O88": [4.32, 0.95, 10.28], "O91": [7.59, 8.73, 8.26], "O92": [3.77, 2.87, 3.49], "O94": [0.64, -0.01, 7.0], "O96": [5.48, 2.91, 6.51], "O98": [1.89, 1.32, 0.25], "O99": [10.47, 0.89, 1.88], "Ge105": [8.58, 3.38, 0.15]}}]}